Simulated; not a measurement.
{"formula": "SrLaAu2", "space_group": "Fm-3m", "property": "orbital make-up of the electronic states", "method": {"name": "r²SCAN, with Löwdin's projections of the states", "program": "our DFT code", "known_error": "In our tests on 61 crystals, our DFT code and VASP agreed within 0.05 eV on a centre and 1 point on a share nine times in ten, but another choice of orbitals often changes a share by 10 to 60% of itself, and typically moves a centre by 0.1 eV, or by 0.3 for an early metal's d and 0.7 for a metal's p."}, "notes": ["Our DFT code projects the states on free atoms' orbitals, made orthogonal by Löwdin's method, and our own script averages over energy, so counts and shares are approximate.", "A shell's centre is the mean energy of the middle 80% of its filled states, over all its element's atoms, and its marks are the means around their 10% and 90% points. Its count includes its share of the bonds, so a formally empty shell has one too.", "Energies are from the Fermi level, and states are counted down to −12 eV, or −17 for La 5d. A shell may have gaps between its marks, so its centre is a mean and needn't be a level. Weight in a distant band can pull a mark far out, and the centre too.", "Densities of states are of both spins, and are converged to about 5%, except beside narrow peaks and in dips. Those at the Fermi level are averaged over about 0.1 eV, so beside a steep edge they take in its tail.", "The rest of the states lies in shells that aren't named, such as most elements' outer s, or in no orbital, as between the atoms. Most metals' empty p shells aren't projected on, so their neighbours' counts and shares take in part of that weight.", "The empty d shell of Sr is projected on for the shares, and not for the counts.", "The d shells of Sr and La are wide enough to take in part of the neighbours' states, so their weight in the filled states and at the Fermi level can be too high.", "The f shell of La is empty in the free atom, so its count is mixed in from other states, and its weight in the filled states and at the Fermi level depends much on the projection.", "These states are calculated without spin–orbit coupling, which would split Au 5d."], "values": {"filled_shells": {"La 5d": {"electrons_per_atom": 2.5, "centre_eV": -2.25, "lower_mark_eV": -5.2, "upper_mark_eV": -0.2}, "La 4f": {"electrons_per_atom": 0.2, "centre_eV": -2.27, "lower_mark_eV": -5.0, "upper_mark_eV": -0.1}, "Au 5d": {"electrons_per_atom": 9.7, "centre_eV": -4.76, "lower_mark_eV": -5.2, "upper_mark_eV": -4.1}}, "states_at_the_fermi_level_per_eV_per_atom": 0.77, "mean_states_per_eV_per_atom_in_ranges_from_the_fermi_level": {"−1.5 to 0 eV": 0.47, "−0.3 to 0 eV": 0.61, "0 to 0.3 eV": 0.77, "0 to 1.5 eV": 0.96}, "shares_at_the_fermi_level_percent": {"La 5d": 34, "Sr 4d": 22, "La 4f": 6, "Au 5d": 5, "the rest": 33}, "states_at_the_fermi_level_per_eV_per_atom_of_its_element": {"Sr 4d": 0.67, "La 5d": 1.06, "La 4f": 0.18, "Au 5d": 0.083}}, "structure": {"cell": {"a": 7.551}, "sites": [["Sr", "4a", 0, 0, 0], ["La", "4b", 0.5, 0.5, 0.5], ["Au", "8c", 0.25, 0.25, 0.25]], "relaxed_in": "r²SCAN", "starting_structure": "a calculated one from the Alexandria database"}, "ground_state": {"method": "r²SCAN", "program": "our DFT code", "energy_above_hull_meV_per_atom": 51, "magnetic_order": "none"}, "notes_on_the_results": {"notes": ["Within 1.5 eV of the Fermi level the density of states, per eV and atom and averaged over about 0.1 eV, is highest (2.42) at the upper end of that range. Within 1.5 eV of the Fermi level it is lowest (0.10) at the lower end of that range.", "The remaining notes are on the crystal's structure and ground state.", "Another structure of this formula, one from Alexandria in space group Amm2, lies 28 meV per atom below the crystal."]}, "run_times": {"this_property": ["Our DFT code, r²SCAN single point with density of states, 2 runs (4 atoms, 8×8×8 k-mesh, 15×15×15 k-mesh for the density of states): 18 to 27 s each on 4 vCPUs (Intel Xeon).", "Of these, the runs added for the analysis of the shells (methods run: r²SCAN) used 72 vCPU-seconds.", "Of these, the runs added for the analysis of the Fermi level (methods run: r²SCAN) used 1.8 vCPU-minutes.", "A calculation may also rest on runs that weren't added for it."]}}